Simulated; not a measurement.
{"reaction": "TaCl2(NH2)3 → TaCl(NH2)3 + Cl", "what": "Loss of Cl from triamidodichlorotantalum as a radical, in the gas", "ligands": {"NH2": "amido"}, "about": "Each species is calculated as one uncharged molecule in vacuum, in its lowest form found, whatever its form in a real solid, liquid or vapour. Molecules are chosen to fill series, and some have never been made.", "series": ["Loss of Cl from TaCl2Z3 as a radical, in the gas", "Loss of Cl from TaClₙ(NH2)₅₋ₙ as a radical, in the gas"], "method": {"program": "The DFT code, in Gaussian basis sets, with all electrons and scalar relativity (X2C).", "structures": "Shapes, conformers and spins were searched with the learned potential OrbMol-v2. The lowest few of each spin were then relaxed in PBE0-D3(BJ), which also gave the harmonic vibrations. That used x2c-TZVPPall on C and H, and the energies' basis on other atoms.", "energies": "Single points on those structures, each with a search for lower electronic states, in x2c-TZVPPall (quadruple zeta from K on) with added diffuse functions, and with no counterpoise correction. Open shells are unrestricted, and so is a singlet where that lowers it. Each species has the spin that is lowest in ωB97M-V, which is the main method. ωB97M(2) is a double hybrid. Its second-order term can fail badly for a partly filled d shell, above all in the first row.", "CCSD(T)": "On restricted Hartree–Fock orbitals, in x2c-TZVPPall, plus MP2's change on going to x2c-QZVPPall with added diffuse functions. Hf to Hg instead have cc-pwCVTZ-PP and cc-pwCVQZ-PP, with core potentials. The valence is correlated, with any shells just under it, and the rest is frozen. It isn't extrapolated to a complete basis.", "thermal_terms": "An ideal gas at 1 bar, of rigid rotors with PBE0-D3(BJ)'s unscaled harmonic vibrations. The entropy of modes under about 100 cm⁻¹ is damped by Grimme's formula. Only one conformer counts, so entropies and free energies of floppy molecules are rough. All the methods share these terms, and the spin–orbit shift.", "charges_and_bond_orders": "Intrinsic charges and spin populations come from the DFT code's own form of intrinsic atomic orbitals, and bond orders are Wiberg–Mayer indices in similar orbitals.", "spin_orbit_coupling": "Its shift is that of self-consistent two-component PBE0, in a triple-zeta basis with spin–orbit core potentials on heavy atoms. A light degenerate radical has its first-order lowering instead, and a free F, Cl or Br atom has its hydride's shift plus that lowering (an atom's from the DFT code's built-in PBE atom)."}, "check_against_measurements": "On 30 measured transition metals' bond enthalpies (nearly all to F, Cl or methyl, and none of them to Zr or Hf), ωB97M-V is off by a mean of 18 kJ/mol (4.8%), and passes the marks that were set beforehand. Its changes between like molecules are 23% off, and 47 of the 49 clear ones have the right sign. The other methods' mean errors are PBE0-D3(BJ) 3.7%, r²SCAN-D4 6.2%, ωB97M(2) 5.3%, CCSD(T) 3.8% on 25. CCSD(T)'s leaves out 1 case with a free Cu atom or opposed spins, withheld by a rule made after this check showed that such values can be far off.", "check_of_the_search": "Of 139 random reactions that were searched again, with 2.5 times the effort and other random starts, 0 of 263 species and 2 of 32 saddles came out over 4 kJ/mol lower. The largest fall in a barrier was 41 kJ/mol (13%). The reaction enthalpies moved by a mean of 0.1 kJ/mol (0.04%). That leaves out 1 whose repeat hadn't ended.", "products_less_reactants": {"enthalpy_at_298_K_kJ_per_mol": {"ωB97M-V": 410.7, "PBE0-D3(BJ)": 409.9, "r²SCAN-D4": 423.7, "ωB97M(2)": 417.6, "CCSD(T)": 413.4}, "agreement": "The 5 values agree on its sign. They span 14 kJ/mol, or 3% of ωB97M-V's.", "its_parts_kJ_per_mol": {"ωB97M-V electronic energy": 419.5, "spin–orbit shift": -4.4, "PBE0-D3(BJ) zero-point energy": -7.8, "heating to 298 K": 3.4}, "PBE0-D3(BJ)_entropy_at_298_K_J_per_mol_K": 155, "ωB97M-V_Gibbs_energy_at_1_bar_kJ_per_mol": {"298 K": 364, "500 K": 333, "700 K": 302}, "D3(BJ)_dispersion's_part_of_PBE0's_value_kJ_per_mol": 9.7}, "the_broken_bond_in_PBE0-D3(BJ)": {"ligand": "Cl", "distances_Å": {"Ta–Cl": 2.35}, "bond_order": 0.84, "relaxed_force_constant_N_per_m": 185, "ligand's_intrinsic_charge_e": -0.4, "ligand's_Bader_charge_e": -0.63, "electronic_energy_to_part_the_unrelaxed_fragments_kJ_per_mol": 510, "their_relaxation_afterwards_kJ_per_mol": {"the rest": -92, "the ligand": 0}}, "ceilings_on_the_rate": {"method": "A rough ceiling, as no path was searched: the equilibrium constant, times the rate at which the two products would rejoin if every collision of hard spheres 5 Å across did so, and at most kT/h. A barrier to rejoining, a change of spin or the need to line up makes the real rate lower, perhaps by powers of ten. It's the forward rate alone, in the high-pressure limit, so a small molecule at a reactor's pressure can be far slower, and a surface far faster. The rates aren't checked against measurements, and an error of 10 kJ/mol changes one 8-fold at 300 °C. The methods share their entropies, whose error can be tenfold too, and isn't in the spread.", "200 °C": {"log10_of_the_rate_per_s": {"ωB97M-V": -27.4, "PBE0-D3(BJ)": -27.3, "r²SCAN-D4": -28.8, "ωB97M(2)": -28.2, "CCSD(T)": -27.7}, "spread_across_methods_in_powers_of_ten": 1.5, "in_ωB97M-V": {"set_by": "the products' parting", "ΔH_kJ_per_mol": 411, "log10_of_the_prefactor_of_exp(−ΔH/RT)_per_s": 18.0}}, "300 °C": {"log10_of_the_rate_per_s": {"ωB97M-V": -19.5, "PBE0-D3(BJ)": -19.5, "r²SCAN-D4": -20.7, "ωB97M(2)": -20.2, "CCSD(T)": -19.8}, "spread_across_methods_in_powers_of_ten": 1.3, "in_ωB97M-V": {"set_by": "the products' parting", "ΔH_kJ_per_mol": 411, "log10_of_the_prefactor_of_exp(−ΔH/RT)_per_s": 17.9}}, "400 °C": {"log10_of_the_rate_per_s": {"ωB97M-V": -14.0, "PBE0-D3(BJ)": -14.0, "r²SCAN-D4": -15.0, "ωB97M(2)": -14.6, "CCSD(T)": -14.2}, "spread_across_methods_in_powers_of_ten": 1.1, "in_ωB97M-V": {"set_by": "the products' parting", "ΔH_kJ_per_mol": 411, "log10_of_the_prefactor_of_exp(−ΔH/RT)_per_s": 17.9}}}, "species": [{"species": "TaCl2(NH2)3", "name": "triamidodichlorotantalum", "formula": "H6Cl2N3Ta", "spin": "singlet", "starts_relaxed": {"by the learned potential": 32, "by DFT, until clearly higher": 2}, "in_PBE0-D3(BJ)": {"bonds_to_the_centre": [{"ligand": "Cl", "count": 2, "distances_Å": {"Ta–Cl": 2.35}, "bond_order": 0.84, "relaxed_force_constant_N_per_m": 185, "ligand's_intrinsic_charge_e": -0.4}, {"ligand": "NH2", "count": 2, "distances_Å": {"Ta–N": 1.98}, "bond_order": 1.03, "relaxed_force_constant_N_per_m": 350, "ligand's_intrinsic_charge_e": -0.29}, {"ligand": "NH2", "count": 1, "distances_Å": {"Ta–N": 1.942}, "bond_order": 1.17, "relaxed_force_constant_N_per_m": 400, "ligand's_intrinsic_charge_e": -0.21}], "angles_degrees": {"Cl–Ta–Cl": [162], "Cl–Ta–N": [87, 99], "N–Ta–N": [113, 134]}, "centre's_charge_e": {"intrinsic": 1.58, "Bader": 2.75}, "dipole_moment_D": 1.15, "highest_filled_level_eV": -7.65, "orbital_gap_eV": 5.24, "zero_point_energy_kJ_per_mol": 208.3, "entropy_at_298_K_J_per_mol_K": 411, "strongest_harmonic_infrared_bands_[cm⁻¹,km/mol]": [[513, 286], [546, 148], [668, 181], [1533, 181], [3580, 201]], "atoms_Å": "Ta 0.000 0.000 0.000; Cl -1.087 1.102 -1.767; Cl 0.950 -0.473 2.096; N 1.452 1.327 -0.225; H 1.424 2.070 -0.906; H 2.154 1.506 0.477; N -1.746 0.028 0.932; H -1.847 -0.118 1.925; H -2.577 0.447 0.542; N 0.368 -1.690 -0.883; H -0.254 -2.485 -0.880; H 1.204 -1.895 -1.409"}}, {"species": "TaCl(NH2)3", "name": "triamidochlorotantalum", "formula": "H6ClN3Ta", "spin": "doublet", "⟨S²⟩_in_ωB97M-V": 0.752, "starts_relaxed": {"by the learned potential": 32, "by DFT, until clearly higher": 3}, "in_PBE0-D3(BJ)": {"bonds_to_the_centre": [{"ligand": "Cl", "count": 1, "distances_Å": {"Ta–Cl": 2.327}, "bond_order": 0.86, "relaxed_force_constant_N_per_m": 228, "ligand's_intrinsic_charge_e": -0.43}, {"ligand": "NH2", "count": 3, "distances_Å": {"Ta–N": 1.964}, "bond_order": 1.11, "relaxed_force_constant_N_per_m": 363, "ligand's_intrinsic_charge_e": -0.3}], "angles_degrees": {"Cl–Ta–N": [109, 117], "N–Ta–N": [102, 117]}, "centre's_charge_e": {"intrinsic": 1.33, "Bader": 2.33}, "centre's_intrinsic_spin_population": 0.97, "dipole_moment_D": 3.03, "highest_filled_level_eV": -4.31, "orbital_gap_eV": 3.6, "zero_point_energy_kJ_per_mol": 200.5, "entropy_at_298_K_J_per_mol_K": 401, "strongest_harmonic_infrared_bands_[cm⁻¹,km/mol]": [[496, 270], [666, 123], [679, 79], [692, 96], [1556, 86]], "atoms_Å": "Ta 0.000 0.000 0.000; Cl -2.081 -0.885 -0.548; N -0.195 1.196 1.546; H -0.515 2.155 1.486; H -0.030 0.956 2.512; N 0.866 1.168 -1.325; H 1.765 1.625 -1.235; H 0.456 1.401 -2.218; N 1.296 -1.465 0.173; H 1.576 -1.917 1.031; H 1.759 -1.910 -0.610"}}, {"species": "Cl", "name": "chlorine atom", "formula": "Cl", "smiles": "[Cl]", "spin": "doublet", "⟨S²⟩_in_ωB97M-V": 0.752}], "run_times": ["search over shapes, conformers and spins, with the learned potential OrbMol-v2, 2 runs (11 to 12 atoms): 56 to 64 s each on 4 vCPUs (AMD EPYC).", "PBE0-D3(BJ) relaxations and vibrations, in the DFT code, 2 runs (11 to 12 atoms): 368 to 956 s each on 8 vCPUs (AMD EPYC).", "single points in four functionals, with PBE0's charges and bond orders, in the DFT code, 2 runs (11 to 12 atoms): 104 to 144 s each on 8 vCPUs (AMD EPYC).", "PBE0-D3(BJ) relaxations and vibrations, in the DFT code (1 atoms): 5 s on 4 vCPUs (Intel Xeon).", "single points in four functionals, with PBE0's charges and bond orders, in the DFT code (1 atoms): 7 s on 4 vCPUs (Intel Xeon).", "PBE0 single points without and with spin–orbit coupling, in the DFT code, 3 runs (2 to 12 atoms): 3 to 69 s each on 4 vCPUs (AMD EPYC).", "CCSD(T) in a triple-zeta basis, and MP2 in a quadruple-zeta one, in the DFT code, 2 runs (11 to 12 atoms): 232 to 459 s each on 16 vCPUs (AMD EPYC).", "CCSD(T) in a triple-zeta basis, and MP2 in a quadruple-zeta one, in the DFT code (1 atoms): 4 s on 4 vCPUs (AMD EPYC).", "PBE0-D3(BJ) single points of the two unrelaxed fragments, in the DFT code (11 atoms): 31 s on 4 vCPUs (AMD EPYC)."]}